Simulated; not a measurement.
{"formula": "TiN", "space_group": "Fm-3m", "property": "shifts of the vibrations at Γ with pressure", "method": {"name": "harmonic modes at Γ, from force constants by perturbation theory in r²SCAN, in cells with 2% less and more volume, with the shape and atoms relaxed", "program": "The DFT code, with our own scripts for the modes and their slopes", "known_error": "In our only test on a metal, Sb, the slope was nearly twice the measured one, while in 14 insulators without moments, half of 62 measured slopes, all under 10 cm⁻¹ per GPa, were met within 0.4."}, "notes": ["A Grüneisen parameter is −d ln ν/d ln V, and a slope is that times the frequency over the bulk modulus, both at zero pressure and 0 K.", "In our tests, two codes' Grüneisen parameters differed by up to 0.15 for lines above 170 cm⁻¹, and mostly by up to 0.4 for those from 90 to 150, and none under 90 was compared.", "The k-points can move a metal's low modes far: in our tests a denser mesh raised one by half in one metal, and made a large imaginary one real in another."], "caution": "Some of these results are doubtful; see the notes after them.", "values": {"highest_mode_slope_cm-1_per_GPa": 3.7, "highest_mode_gruneisen_parameter": 2.1, "least_gruneisen_parameter_of_modes_from_50_cm-1": 2.1, "modes": [{"frequency_cm-1": 523, "symmetry": "T1u", "allowed_in": "infrared", "gruneisen_parameter": 2.1, "slope_cm-1_per_GPa": 3.7, "kinetic_energy_and_motion": "N 77%, Ti 23%"}], "bulk_modulus_GPa": 296}, "measured": ["Measured: bulk modulus 277 GPa."], "structure": {"cell": {"a": 4.232}, "sites": [["Ti", "4a", 0, 0, 0], ["N", "4b", 0.5, 0.5, 0.5]], "relaxed_in": "r²SCAN", "starting_structure": "a measured one from the Crystallography Open Database"}, "ground_state": {"method": "r²SCAN", "program": "dft", "energy_above_hull_meV_per_atom": 0, "magnetic_order": "none"}, "notes_on_the_results": {"notes": ["If it's really a metal, free electrons largely hide the infrared lines.", "A separate calculation of its harmonic spectrum, by frozen waves, found no imaginary mode at its own wavevectors."]}, "run_times": {"this_property": ["r²SCAN relaxation in a fixed cell, 3 runs (2 atoms, 22×22×22 k-mesh, 1 step): 3 to 7 s each on 4 vCPUs (AMD EPYC), summing to 17 s.", "r²SCAN DFPT Γ-point phonons with their ground state, 3 runs (2 atoms, 22×22×22 k-mesh): 20 to 24 s each on 16 vCPUs (AMD EPYC), summing to 65 s.", "Together these used 18 vCPU-minutes."]}}